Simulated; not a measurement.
{"formula": "Cu2MgSiS4", "space_group": "I-42m", "property": "point defect", "of": {"defect": "S vacancy"}, "method": {"name": "DD-RSH-CAM supercell at one k-point, with the atoms held where r²SCAN left them after a search in PBEsol, and corrected for its size", "program": "VASP 6.6.1, with our DFT code for the band gap and the permittivities, and pydefect 0.10.1 for the correction", "known_error": "Seven anion vacancies' levels were 0.2 eV from measured ones on average."}, "notes": ["Only the nearest neighbours are listed, so longer bonds may be left out.", "The remaining notes are on the crystal's structure and ground state.", "r²SCAN puts Cu's and Ag's filled d levels too high, so such a compound's gap is typically 0.6 to 1.1 eV too narrow, and can close."], "caution": "Some of these results are doubtful; see the notes after them.", "values": {"host_band_gap_eV": 3.74, "stable_charges": [2, 0, -1, -2], "transition_levels": [{"charges": "+2/0", "above_valence_band_eV": 0.96, "below_conduction_band_eV": 2.78}, {"charges": "0/-1", "above_valence_band_eV": 2.94, "below_conduction_band_eV": 0.8}, {"charges": "-1/-2", "above_valence_band_eV": 3.28, "below_conduction_band_eV": 0.47}]}, "structure": {"cell": {"a": 5.391, "c": 10.228}, "sites": [["Cu", "4d", 0, 0.5, 0.25], ["Mg", "2a", 0, 0, 0], ["Si", "2b", 0, 0, 0.5], ["S", "8i", 0.2249, 0.2249, 0.3742]], "relaxed_in": "r²SCAN", "starting_structure": "a calculated one from the Open Quantum Materials Database"}, "ground_state": {"method": "r²SCAN", "program": "our DFT code", "energy_above_hull_meV_per_atom": 3, "magnetic_order": "none"}, "notes_on_the_results": {"notes": ["Charges from +2 to −4 were calculated, in a supercell of 48 atoms whose images lie 9.9 Å apart. There, at one mean-value k-point, away from Γ, VASP relaxed 19 defect structures with PBEsol, and then, with r²SCAN, the best at each charge that the defect held. A relaxation stops, often at its first step in the second functional, once it is predicted to gain under 4 meV more in the first or 8 meV in the second, and that gain is counted. One that runs out of steps may have up to 50 meV left. The size correction (after Kumagai and Oba) uses a static permittivity of 8.2.", "VASP then ran DD-RSH-CAM on seven of the defect's structures and on the perfect cell, with the atoms held. Those are the states that were stable in r²SCAN or might become so, and the hybrid hasn't tested any other charge. The valence-band top is the perfect cell's highest level, moved by r²SCAN's step from its k-point to the true top, and the gap of 3.7 eV is DD-RSH-CAM's by our DFT code. DD-RSH-CAM's share of exact exchange falls from 100% at short range to 16% at long range, which is the inverse of the crystal's electronic permittivity, and is half way between at 0.4 Å. In our tests DD-RSH-CAM gives Cu₂O its measured gap, but makes those of CuCl, CuBr and CuI 0.5 to 0.8 eV too wide.", "As the Fermi level rises through the gap, the defect's charge goes from +2 to 0, then −1, then −2. (+2/0) lies 0.96 eV above the valence-band top and 2.78 eV below the conduction-band bottom. It takes more than one electron at once (negative U), and there the charge +1 lies 0.39 eV higher. (0/−1) lies 2.94 eV above the valence-band top and 0.80 eV below the conduction-band bottom. (−1/−2) lies 3.28 eV above the valence-band top and 0.47 eV below the conduction-band bottom.", "Counting from the valence-band top, the study from r²SCAN's energies, in HSE06's gap of 3.0 eV, has (+2/0) at 0.58 eV; (0/−1) at 2.38 eV; (−1/−2) at 2.55 eV. That puts (+2/0) 2.39 eV, (0/−1) 0.59 eV and (−1/−2) 0.42 eV below HSE06's conduction-band bottom.", "At a charge of +2, one Mg atom nearby moves 1.0 Å away from the site, and then has 3 S at 2.40 Å. At a charge of 0, its nearest Si (at first 2.14 Å away) moves about 0.3 Å inwards, its 2 nearest Cu (at first 2.30 Å away) move about 0.55 Å outwards, and its nearest Mg (at first 2.46 Å away) moves about 0.45 Å inwards. At a charge of −1, with one unpaired electron and 54% of the atoms' spin on one Si and two Cu, its nearest Si (at first 2.14 Å away) moves about 0.25 Å inwards, its 2 nearest Cu (at first 2.30 Å away) move about 0.6 Å inwards, and its nearest Mg (at first 2.46 Å away) moves about 0.55 Å inwards. At a charge of −2, one Mg atom nearby moves 1.0 Å towards the site, and then has 3 S at 2.66 to 2.84 Å, 1 Si at 2.76 Å and 2 Cu at 2.77 Å.", "At a charge of +2, DD-RSH-CAM leaves a force of 0.8 eV/Å, net of any in the perfect cell, on an atom, so that state might gain up to some tenths of an eV by relaxing."]}, "run_times": {"this_property": ["Our DFT code, r²SCAN DFPT permittivity and Born charges with their ground state (8 atoms, 5×5×5 k-mesh, further k-points of its own for the field's response): 10 s on 16 vCPUs (AMD EPYC).", "Our DFT code, RPA@r²SCAN dielectric matrix at one q-point with its ground state (8 atoms, 4 k-points, 1,334 empty bands, 150 eV screening cutoff): 20 s on 16 vCPUs (Intel Xeon).", "Our DFT code, DD-RSH-CAM single point (8 atoms, 75 k-points): 15 s on 16 vCPUs (Intel Xeon).", "Our DFT code, DD-RSH-CAM's screened stand-in single point with band energies (8 atoms, 75 k-points, bands at 4 k-points): 39 s on 16 vCPUs (AMD EPYC).", "Our DFT code, r²SCAN single point (8 atoms, 75 k-points): 7 s on 4 vCPUs (Intel Xeon).", "Our DFT code, HSE06 single point with band energies (8 atoms, 75 k-points, bands at 4 k-points): 22 s on 16 vCPUs (Intel Xeon).", "Our DFT code, r²SCAN single point with band energies (8 atoms, 147 k-points, bands at 4 k-points): 7 s on 4 vCPUs (Intel Xeon).", "Our DFT code, r²SCAN DFPT Γ-point phonons, permittivity and Born charges with their ground state (8 atoms, 5×5×5 k-mesh, further k-points of its own for the field's response): 21 s on 16 vCPUs (AMD EPYC).", "pydefect, finite-size charge corrections, 28 runs: 2 to 3 s each on 4 vCPUs, summing to 66 s.", "Its runs, timed or not, include those on the perfect crystal, and the semilocal search for the defect's structures."]}}